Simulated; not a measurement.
{"formula": "KNaNdNbO5", "space_group": "P4/nmm", "property": "lattice thermal conductivity", "of": {"temperature_K": 600}, "method": {"name": "the phonons' Boltzmann equation with three-phonon, four-phonon and isotope scattering, and wave-like tunnelling between branches, on forces from r²SCAN", "program": "Our DFT code, phono3py 4.13 and FourPhonon 1.3, with our own scripts for the force constants", "known_error": "In our tests near 300 K, some in PBEsol, crystals that were too anharmonic for this method or had imaginary modes came out at 0.3 to 4 times the measured value."}, "notes": ["The crystal is taken as perfectly ordered, and any mixing of its elements on one kind of site, as in a solid solution, would usually lower the conductivity, and greatly if their masses differ widely.", "An element's sites are numbered in the order in which the structure lists them.", "Wavevectors q are in the reciprocal axes of the conventional cell.", "Our tests of these vibrations against measurement had no crystal with a partly filled 4f shell in the core.", "The remaining notes are on the crystal's structure and ground state.", "Nd is calculated as trivalent, with its 4f electrons held in the core, so their moment and levels are left out. Its PAW file is pslibrary's, regenerated with an added f projector that was set by agreement with VASP.", "The gap in r²SCAN is usually too narrow, but the 4f levels that are left out, above all Pr's and Tb's, can really lie inside a wide gap, and make the real one narrower still."], "caution": "Some of these results are doubtful; see the notes after them.", "structure": {"origin_choice": 2, "cell": {"a": 5.736, "c": 8.247}, "sites": [["K", "2a", 0.75, 0.25, 0], ["Na", "2c", 0.25, 0.25, 0.2413], ["Nd", "2b", 0.75, 0.25, 0.5], ["Nb", "2c", 0.25, 0.25, 0.7439], ["O", "2c", 0.25, 0.25, 0.9667], ["O", "8j", 0.0199, 0.0199, 0.6725]], "relaxed_in": "r²SCAN", "starting_structure": "a calculated one from the Materials Project"}, "values": {"conductivity_W_per_m_K": null}, "ground_state": {"method": "r²SCAN", "program": "our DFT code", "energy_above_hull_meV_per_atom": 0, "magnetic_order_without_4f_moments": "none"}, "notes_on_the_results": {"notes": ["The conductivity isn't settled, since at 600 K the calculated widths of its phonons are on average 9.8% of their frequencies, and we trust this perturbation theory only up to 8%. The fitted force constants give no imaginary phonon.", "The solution itself came to 1.72 W/(m K), as a mean over directions. That and the figures below may be far off, and count as no values. In our tests, crystals that were too anharmonic mostly came out at 0.4 to 0.9 times their measured conductivities, but CuI at 4 times. The force constants were fitted to the forces in 66 randomly displaced supercells, with Born charges found by perturbation theory in our DFT code with r²SCAN.", "By direction, the solution came to 1.90 W/(m K) in the plane of a and b, and 1.35 along c.", "The heat capacity is 2.58 MJ/(m³ K). In displacements as large as classical thermal motion's, the cubic forces are 22% of the harmonic ones. The strongest bonds set that figure, which says little of a loosely held atom. Over all the modes, most of which carry little heat, the phonons' widths are on average 9.8% of their frequencies. Four-phonon collisions make 18% of the scattering of those that carry the heat.", "Half of the heat is carried by phonons below 51 cm⁻¹, and nine tenths below 405, in a spectrum that reaches 848 and whose widest gap runs from 748 to 801. Half is carried by free paths of over 12 nm, in modes that hold 0.52% of the heat capacity. Half is carried by phonons that are faster than 2.6 km/s, and half by those that live longer than 3.9 ps. These medians follow whichever modes still carry the heat, so more scattering can raise them.", "By frequency, in steps of 100 cm⁻¹ from zero, the shares of the heat are 74, 7, 5, 4, 2 and 4%, with 4% above 600. By branch, counted from the lowest at each wavevector, the first 6 carry 19, 24, 21, 2, 7 and 2%, and the other 48 together 26%.", "These are the 8 modes with the largest shares of the heat on this mesh of 405 wavevectors, each with its number of equivalent wavevectors, its frequency, speed and lifetime, and their joint share: branch 3 at q = (1/9, 0, 0), ×4, 41 cm⁻¹, 6.1 km/s, 9.7 ps, 7.3%; branch 2 at q = (1/9, 0, 0), ×4, 17 cm⁻¹, 2.7 km/s, 32 ps, 4.8%; branch 3 at q = (1/9, 0, 1/5), ×8, 52 cm⁻¹, 4.7 km/s, 3.9 ps, 3.7%; branch 2 at q = (1/9, 0, 1/5), ×8, 33 cm⁻¹, 2.9 km/s, 10 ps, 3.6%; branch 1 at q = (1/9, 0, 1/5), ×8, 26 cm⁻¹, 2.5 km/s, 12 ps, 3.1%; branch 3 at q = (0, 0, 1/5), ×2, 40 cm⁻¹, 4.7 km/s, 9.3 ps, 2.9%; branch 1 at q = (1/9, 0, 0), ×4, 16 cm⁻¹, 2.5 km/s, 22 ps, 2.8%; branch 2 at q = (1/9, 1/9, 1/5), ×8, 41 cm⁻¹, 3.3 km/s, 6.5 ps, 2.6%. The modes nearest Γ also stand for the longer waves that the mesh misses, so their shares, and those of the lowest frequencies, depend on the mesh. The four-phonon rates are sampled at random, so the lifetime and share of a mode that is scattered mostly that way can be far off.", "It would be 20% higher without four-phonon scattering, the same with one isotope of each element, and the same by relaxation times, which treat every collision as resisting the flow. Tunnelling between modes gives 31% of it, or 0.53 W/(m K), which is left out of the shares of the heat above. Our own correction for the longest sound waves, which phono3py's mesh samples poorly, gives 11% of the conductivity. In grains of 100 nm, whose walls scatter every phonon, it is 1.50 W/(m K), or 87% as much. That includes 0.53 W/(m K) of tunnelling, which was calculated again with the walls' scattering added to the modes' widths. Of the heat in those grains, tunnelling aside, half is carried below 59 cm⁻¹ and nine tenths below 501, and the lowest three branches carry 56%. With tunnelling, the conductivity within such a grain is 1.66 W/(m K) along a, 1.66 along b and 1.18 along c. Tunnelling isn't calculated again for the mean values without four-phonon scattering and with one isotope of each element, but is held at 0.53 W/(m K).", "By the fitted force constants, the lowest optical mode at Γ is 65 cm⁻¹, moving the atoms mostly along c, with 90% of its kinetic energy on K; and the lowest mode of the waves that double the cell, at M, is 32 cm⁻¹, moving the atoms mostly along c, with 67% of its kinetic energy on K and 18% on O (13% on O2). Under 40 cm⁻¹ the fit can be off by tens of cm⁻¹, and can hide a weak instability. A mode can be low because its atoms are heavy, so these shares needn't show which atom is held most loosely.", "At 600 K its phonons are strongly damped. Heat then also shifts their frequencies, which is left out, and can change the value by a third or more. The 4f levels of Nd, which scatter phonons and hold heat in a real crystal, are left out.", "A separate calculation of its harmonic spectrum, by frozen waves, found no imaginary mode at its own wavevectors."]}, "run_times": {"this_property": ["Drawing of randomly displaced supercells: 2 s on 4 vCPUs (AMD EPYC).", "Our DFT code, r²SCAN single point, 62 runs: from 11 s (90 atoms, 4 k-points) to 30 s (90 atoms, 2×2×2 k-mesh) on 16 vCPUs (AMD EPYC), summing to 17 min.", "Our DFT code, r²SCAN single point, 8 runs (54 atoms, 6 k-points): 22 to 32 s each on 4 vCPUs (AMD EPYC), summing to 3.5 min.", "Our DFT code, r²SCAN DFPT permittivity and Born charges with their ground state (18 atoms, 36 k-points): 47 s on 16 vCPUs (AMD EPYC).", "phono3py and FourPhonon, phonon Boltzmann transport with three-phonon scattering and randomly sampled four-phonon processes, after a fit of force constants to given forces (18 atoms, 405 three-phonon q-points): 2.3 min on 16 vCPUs (AMD EPYC).", "Together these used 5.7 vCPU-hours."]}}